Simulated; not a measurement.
{"formula": "TlNpMoO6", "space_group": "P-31c", "property": "relaxed structure and formation energy", "method": {"name": "r²SCAN", "program": "dft", "known_error": "On compounds of Pa to Cm in our tests, with or without rVV10, it missed over 50 measured formation enthalpies by 0.07 to 0.08 eV per atom and 147 volumes by 2.2% on average."}, "notes": ["A learned potential took the relaxation's first steps, and DFT finished it. No distortion of lower symmetry was looked for, except any that an order of spins or orbitals brings, so the crystal may be unstable against one.", "The values with spin–orbit coupling rest on a further run, with no atom moved and the spins started along c. All the others leave it out. With Pa to Cm we haven't tested the coupling's effect on the formation energy against measurement, and it can differ much between functionals and between programs.", "The hull is built from a list of measured and predicted phases of these elements, in the same method. Most of those were relaxed by a learned potential and then loosely by DFT, which in a few left the potential's cell as it was.", "In our tests the cohesive energies of 22 transition metals missed by 0.4 eV per atom on average, and a compound carries its elements' errors in proportion.", "In our tests the cohesive energies of Th to Cm missed by up to 1 eV per atom.", "Without spin–orbit coupling, which lowers free atoms of Tl, Pb, Bi and Po, the cohesive energy is too high.", "The formation energy is relative to hcp Tl, α-Np, bcc Mo and O₂ molecules.", "Our list of phases has no other structure of this formula, so none was compared.", "A partly filled 5f shell has several states in r²SCAN, and a calculation can end in one that is up to 0.1 eV per atom above the lowest, with another gap and another ranking of the magnetic orders.", "The moments on neptunium are the spins alone, without the orbital moment, which opposes the spin and is usually as large or larger. The real moments on neptunium, and their order, may be quite different, or they may vanish.", "Neptunium has no stable isotope, so this crystal is radioactive.", "r²SCAN can choose the wrong magnetic order, or give one to a crystal that really has none."], "caution": "Some of these results are doubtful; see the notes after them.", "structure": {"cell": {"a": 5.545, "c": 11.825}, "sites": [["Tl", "2b", 0, 0, 0], ["Np", "2c", "1/3", "2/3", 0.25], ["Mo", "2d", "2/3", "1/3", 0.25], ["O", "12i", 0.0279, 0.3984, 0.6588]], "relaxed_in": "r²SCAN", "before_relaxation": {"source": "a calculated one from the Alexandria database", "space_group": "P-31c", "cell": {"a": 5.545, "c": 12.263}, "sites": [["Tl", "2b", 0, 0, 0], ["Np", "2c", "1/3", "2/3", 0.25], ["Mo", "2d", "2/3", "1/3", 0.25], ["O", "12i", 0.0102, 0.385, 0.6619]]}}, "values": {"formation_energy_eV_per_atom": -2.287, "energy_above_hull_meV_per_atom": 129, "cohesive_energy_eV_per_atom": 5.52, "band_gap_eV": 0.82, "gap_is_direct": false, "least_direct_gap_eV": 0.89, "density_g_per_cm3": 6.68, "volume_Å3_per_atom": 17.49, "magnetic_order": "ferromagnetic", "kind_of_order_is_decided_in_this_method": false, "net_moment_μB_per_formula_unit": 2.0, "formation_energy_with_spin_orbit_eV_per_atom": -2.283, "band_gap_with_spin_orbit_eV": 0.73, "dimensions_of_bonding": 3, "is_polar": false, "nearest_neighbours_Å": {"Mo–O": 1.93, "Np–O": 2.14, "Tl–O": 2.84}, "neighbours": {"Tl": "6 O at 2.84 Å [TlO₆ octahedron, angles 81 to 99°]", "Np": "6 O at 2.14 Å [NpO₆ octahedron, angles 72 to 97°]", "Mo": "6 O at 1.93 Å [MoO₆ octahedron, angles 81 to 96°]", "O": "1 Mo at 1.93 Å, 1 Np at 2.14 Å and 1 Tl at 2.84 Å"}, "shortest_distances_of_other_pairs_Å": {"Np–Mo": 3.2}, "lowest_mixture_of_other_formulas": [{"formula": "Tl2Mo2O7", "space_group": "P-1", "share_of_atoms": 0.611, "formation_energy_eV_per_atom": -1.844, "structure_is_by_analogy": true}, {"formula": "Np2O5", "space_group": "C2/c", "share_of_atoms": 0.389, "formation_energy_eV_per_atom": -3.315, "structure_is_from": "the Materials Project"}], "energy_above_that_mixture_meV_per_atom": 129}, "notes_on_the_results": {"notes": ["Through its 6 O, Tl shares corners with 6 Np and 6 Mo. Through its 6 O, Np shares edges with 3 Mo, and corners with 6 Tl. Through its 6 O, Mo shares edges with 3 Np, and corners with 6 Tl.", "The magnetic order is undecided, since the lowest states are too close to rank with confidence.", "A distortion to a lower symmetry strains the crystal by up to 2.3% and shifts atoms by up to 0.08 Å, which is averaged out in the structure that is given. Before that averaging, Np has 6 O (2 at 2.04, 2 at 2.12 and 2 at 2.26 Å).", "Both edges of the gap belong to the majority spin. The least direct gap within one spin lies at M. r²SCAN puts the filled 5f levels of neptunium too high and the empty ones too low, so the real gap may be much wider than r²SCAN's, as it was by 1.5 to 2 eV in our tests of three dioxides.", "Spin–orbit coupling changes the gap by at most a third, and on average narrows the direct gaps by under a third of the least one, so the bands are taken not to be inverted by it."]}, "run_times": {"relaxation_and_ground_state": ["The learned potential PET-OMat, first guess at the structure, which DFT may not use (18 atoms): 8 s on 4 vCPUs (Intel Xeon).", "r²SCAN single point, 4 runs (18 atoms): from 24 s (108 k-points, light settings) to 66 s (48 k-points, spin-polarised) on 4 vCPUs (Intel Xeon), summing to 3.4 min.", "r²SCAN single point, 32 runs (spin-polarised): from 10 s (18 atoms, 108 k-points, light settings) to 4.0 min (36 atoms, 40 k-points, light settings) on 16 vCPUs, summing to 33 min.", "r²SCAN relaxation, 5 runs (spin-polarised): from 99 s (18 atoms, 324 k-points, 2 steps) to 14 min (18 atoms, 120 k-points, 29 steps) on 16 vCPUs (Intel Xeon), summing to 24 min.", "r²SCAN single point with band energies, 4 runs (18 atoms, spin-polarised): from 13 s (42 k-points, bands at 18 k-points) to 73 s (120 k-points, bands at 130 k-points) on 16 vCPUs, summing to 3.4 min.", "r²SCAN+SOC single point with band energies, 2 runs (18 atoms, 42 k-points): 3.9 min (bands at 18 k-points) and 5.4 min (with a search for the band edges over many further k-points) on 16 vCPUs.", "Together these used 19 vCPU-hours."]}}